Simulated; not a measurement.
{"formula": "Ba4Nb2O9", "space_group": "P6_3/m", "property": "band gap under pressure", "method": {"name": "r²SCAN, from cells of slightly less and more volume with the shape and atoms relaxed, at 0 K", "program": "dft", "known_error": "In our tests of r²SCAN on nine mostly stiff crystals without moments, the gap's dE/d ln V was on average 1.0 eV from the measured one and its dE/dP 7 meV per GPa, though a soft crystal's error per GPa can be many times that."}, "notes": ["The remaining notes are on the crystal's structure and ground state.", "In a wide-gap oxide of Ti, V, Nb, Ta, Mo or W, the gap in r²SCAN is typically 0 to 15% below the measured edge of absorption, by our tests."], "caution": "Some of these results are doubtful; see the notes after them.", "values": {"gap_slope_with_pressure_meV_per_GPa": null, "gap_slope_with_log_volume_eV": null, "least_direct_gap_slope_with_log_volume_eV": -0.98, "hydrostatic_bulk_modulus_GPa": 79.9}, "structure": {"cell": {"a": 6.09, "c": 16.548}, "sites": [["Ba", "2a", 0, 0, 0.25], ["Ba", "2b", 0, 0, 0], ["Ba", "4f", "1/3", "2/3", 0.1352], ["Nb", "4f", "1/3", "2/3", 0.6591], ["O", "6h", 0.4731, 0.0431, 0.25], ["O", "12i", 0.1102, 0.3554, 0.6088]], "relaxed_in": "r²SCAN", "starting_structure": "a calculated one from the Materials Project"}, "ground_state": {"method": "r²SCAN", "program": "dft", "energy_above_hull_meV_per_atom": 0, "band_gap_eV": 4.12, "magnetic_order": "none"}, "notes_on_the_results": {"notes": ["With 2% less and more volume (steps of 0.02 in ln V), and the shape and atoms relaxed, the pressure changes by +1.68 and −1.52 GPa, which is a bulk modulus of 79.9 GPa. Each 1% of volume changes a by 0.25% and c by 0.50%.", "The r²SCAN gap changes by +17 meV when squeezed and by −31 meV when stretched. Those make no single slope, as the top of the valence bands moves to another k-point when stretched. The squeezed side alone gives a dE/d ln V of −0.87 eV and the stretched side −1.55, and neither counts as a result.", "The least direct gap changes by +17 meV when squeezed and by −22 meV when stretched, so its dE/d ln V is −0.98 eV and its dE/dP is 12.3 meV per GPa.", "A slope of under 1 eV in the volume is within the method's error, so even its sign is unsure."]}, "run_times": {"this_property": ["r²SCAN relaxation in a fixed cell, 5 runs (30 atoms, 108 k-points): from 19 s (3 steps) to 57 s (6 steps) on 16 vCPUs (AMD EPYC), summing to 3.1 min.", "r²SCAN single point with band energies, 3 runs (30 atoms, 32 k-points, bands at 24 k-points): 7 to 8 s each on 16 vCPUs (AMD EPYC), summing to 23 s.", "Together these used 56 vCPU-minutes."]}}